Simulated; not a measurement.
{"formula": "Y2Pt3AuGe4", "space_group": "P-4m2", "property": "Bader charges", "method": {"name": "r²SCAN, with Bader's analysis of the density", "program": "our DFT code", "known_error": "In our tests on over 100 crystals, our DFT code's and VASP's mean charges of an element differed by 0.01 e in the median, and by about 0.3 e at most, in perchlorates, where our DFT code's match a calculation with all the electrons."}, "notes": ["Sites are numbered by element in the order of the structure's list, and are given only where an element's atoms differ by 0.05 e or more.", "A Bader charge is not an oxidation state: in a salt it's usually smaller, and in an alloy it also counts how the atoms share the space.", "Our own script averages the atoms' charges, and gives any maximum of the density on a bond between two like atoms of a non-metal or metalloid to those atoms.", "Electrons between the atoms, as in an electride, count as an atom's unless the density has a maximum there.", "The values leave out spin–orbit coupling."], "structure": {"cell": {"a": 4.308, "c": 10.101}, "sites": [["Y", "2g", 0, 0.5, 0.2505], ["Pt", "1a", 0, 0, 0], ["Pt", "2g", 0, 0.5, 0.6227], ["Au", "1b", 0.5, 0.5, 0], ["Ge", "1c", 0.5, 0.5, 0.5], ["Ge", "1d", 0, 0, 0.5], ["Ge", "2g", 0, 0.5, 0.8617]], "relaxed_in": "r²SCAN", "starting_structure": "a calculated one from the Alexandria database"}, "values": {"mean_charges_e": {"Y": 1.82, "Pt": -1.29, "Au": -0.77, "Ge": 0.25}, "charges_of_unlike_sites_e": {"Pt1": -1.01, "Pt2": -1.44, "Ge1": 0.34, "Ge2": 0.33, "Ge3": 0.17}, "mean_basin_volumes_Å3": {"Y": 16.0, "Pt": 23.6, "Au": 21.8, "Ge": 15.7}}, "ground_state": {"method": "r²SCAN", "program": "our DFT code", "energy_above_hull_meV_per_atom": 21, "magnetic_order": "none"}, "run_times": {"this_property": ["Our DFT code, r²SCAN single point with Bader charges (10 atoms, 486 k-points): 50 s on 4 vCPUs (AMD EPYC)."]}}